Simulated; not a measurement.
{"formula": "Cs3Tb2Br9", "space_group": "R-3c", "property": "lattice thermal conductivity", "of": {"temperature_K": 600}, "method": {"name": "the phonons' Boltzmann equation with three-phonon, four-phonon and isotope scattering, and wave-like tunnelling between branches, on forces from r²SCAN+rVV10", "program": "Our DFT code, phono3py 4.13 and FourPhonon 1.3, with our own scripts for the force constants", "known_error": "In our tests near 300 K, some in PBEsol, crystals that were too anharmonic for this method or had imaginary modes came out at 0.3 to 4 times the measured value."}, "notes": ["An element's sites are numbered in the order in which the structure lists them.", "Wavevectors q are in the reciprocal axes of the conventional cell.", "Our tests of these vibrations against measurement had no crystal with a partly filled 4f shell in the core.", "The remaining notes are on the crystal's structure and ground state.", "Tb is calculated as trivalent, with its 4f electrons held in the core, so their moment and levels are left out. Its PAW file is pslibrary's, regenerated with an added f projector that was set by agreement with VASP.", "The gap in r²SCAN+rVV10 is usually too narrow, but the 4f levels that are left out, above all Pr's and Tb's, can really lie inside a wide gap, and make the real one narrower still."], "caution": "Some of these results are doubtful; see the notes after them.", "values": {"conductivity_W_per_m_K": null}, "structure": {"cell": {"a": 13.544, "c": 19.119}, "sites": [["Cs", "18e", 0.3375, 0, 0.25], ["Tb", "12c", 0, 0, 0.1485], ["Br", "18e", 0.8408, 0, 0.25], ["Br", "36f", 0.0067, 0.1812, 0.416]], "relaxed_in": "r²SCAN+rVV10", "starting_structure": "a measured one from the Crystallography Open Database"}, "ground_state": {"method": "r²SCAN+rVV10", "program": "our DFT code", "energy_above_hull_meV_per_atom": 0, "magnetic_order_without_4f_moments": "none"}, "notes_on_the_results": {"notes": ["The conductivity isn't settled, since in displacements as large as thermal motion's at 600 K the cubic forces are 34.6% of the harmonic ones, and we trust force constants of the lattice at rest only up to 30%. The fitted force constants give no imaginary phonon.", "Its phonons' widths are on average 18.2% of their frequencies, counting none as over 100%, where we trust this perturbation theory only up to 8%. Without four-phonon scattering, whose calculated rates are unsure once they are so high, the mean width would be 7.5%. The solution itself came to 0.19 W/(m K), as a mean over directions. That and the figures below may be far off, and count as no values. In our tests, crystals that were too anharmonic mostly came out at 0.4 to 0.9 times their measured conductivities, but CuI at 4 times. The force constants were fitted to the forces in 50 randomly displaced supercells, with Born charges found by perturbation theory in our DFT code with r²SCAN.", "By direction, the solution came to 0.18 W/(m K) in the plane of a and b, and 0.21 along c.", "The heat capacity is 1.14 MJ/(m³ K). In displacements as large as classical thermal motion's, the cubic forces are 35% of the harmonic ones. The strongest bonds set that figure, which says little of a loosely held atom. Over all the modes, most of which carry little heat, the phonons' widths are on average 18.2% of their frequencies, and would be 7.5% without four-phonon scattering. Four-phonon collisions make 31% of the scattering of those that carry the heat.", "Half of the heat is carried by phonons below 20 cm⁻¹, and nine tenths below 145, in a spectrum that reaches 212 and whose widest gap runs from 93 to 116. Half is carried by free paths of over 2.5 nm, in modes that hold 0.91% of the heat capacity. Half is carried by phonons that are faster than 1.2 km/s, and half by those that live longer than 1.7 ps. These medians follow whichever modes still carry the heat, so more scattering can raise them.", "By frequency, in steps of 20 cm⁻¹ from zero, the shares of the heat are 51, 28, 5, 3, 1, 0, 0, 3, 1 and 4%, with 3% above 200. By branch, counted from the lowest at each wavevector, the first 6 carry 18, 23, 25, 5, 2 and 1%, and the other 78 together 25%.", "These are the 8 modes with the largest shares of the heat on this mesh of 225 wavevectors, each with its number of equivalent wavevectors, its frequency, speed and lifetime, and their joint share: branch 3 at q = (1/5, 0, 0), ×6, 14 cm⁻¹, 2.4 km/s, 5.2 ps, 8.2%; branch 2 at q = (1/5, 0, 0), ×6, 8 cm⁻¹, 1.4 km/s, 9.1 ps, 4.9%; branch 3 at q = (0, 1/5, 1/3), ×6, 18 cm⁻¹, 2.1 km/s, 2.7 ps, 2.9%; branch 3 at q = (1/5, 0, 1/3), ×6, 18 cm⁻¹, 2.1 km/s, 2.6 ps, 2.7%; branch 1 at q = (1/5, 0, 0), ×6, 6 cm⁻¹, 1.0 km/s, 9.2 ps, 2.7%; branch 3 at q = (0, 0, 1/3), ×2, 14 cm⁻¹, 2.3 km/s, 4.1 ps, 2.2%; branch 2 at q = (1/5, 0, 1/3), ×6, 12 cm⁻¹, 1.4 km/s, 4.8 ps, 2.2%; branch 3 at q = (1/5, 1/5, 0), ×6, 24 cm⁻¹, 2.3 km/s, 1.9 ps, 2.0%. The modes nearest Γ also stand for the longer waves that the mesh misses, so their shares, and those of the lowest frequencies, depend on the mesh. The four-phonon rates are sampled at random, so the lifetime and share of a mode that is scattered mostly that way can be far off.", "It would be 25% higher without four-phonon scattering, the same with one isotope of each element, and the same by relaxation times. Tunnelling between modes gives 62% of it, or 0.12 W/(m K), which is left out of the shares of the heat above. Our own correction for the longest sound waves, which phono3py's mesh samples poorly, gives 5% of the conductivity. In grains of 100 nm, whose walls scatter every phonon, it is 0.19 W/(m K), or 100% as much. That includes 0.12 W/(m K) of tunnelling, which was calculated again with the walls' scattering added to the modes' widths. Of the heat in those grains, tunnelling aside, half is carried below 21 cm⁻¹ and nine tenths below 145, and the lowest three branches carry 65%. With tunnelling, the conductivity within such a grain is 0.18 W/(m K) along a, 0.18 along b and 0.20 along c. Tunnelling isn't calculated again for the mean values without four-phonon scattering and with one isotope of each element, but is held at 0.12 W/(m K).", "By the fitted force constants, the lowest optical mode at Γ is 20 cm⁻¹, moving the atoms mostly perpendicular to c, with 97% of its kinetic energy on Br (64% on Br2 and 33% on Br1); and the lowest mode of the waves that double the cell, at q = (0, 1/2, 1), is 20 cm⁻¹, moving the atoms mostly along c, with 61% of its kinetic energy on Br (39% on Br2 and 22% on Br1) and 31% on Tb. Under 40 cm⁻¹ the fit can be off by tens of cm⁻¹, and can hide a weak instability. A mode can be low because its atoms are heavy, so these shares needn't show which atom is held most loosely.", "At 600 K its phonons are strongly damped. Heat then also shifts their frequencies, which is left out, and can change the value by a third or more. The 4f levels of Tb, which scatter phonons and hold heat in a real crystal, are left out.", "A separate calculation of its harmonic spectrum, by frozen waves, found no imaginary mode at its own wavevectors."]}, "run_times": {"this_property": ["Drawing of randomly displaced supercells: 3 s on 4 vCPUs (AMD EPYC).", "Our DFT code, r²SCAN+rVV10 single point, 54 runs: from 10 s (84 atoms, 1 k-point) to 74 s (140 atoms, 4 k-points) on 16 vCPUs, summing to 23 min.", "Our DFT code, r²SCAN DFPT permittivity and Born charges with their ground state (28 atoms, 3×3×3 k-mesh): 2.6 min on 16 vCPUs (AMD EPYC).", "phono3py and FourPhonon, phonon Boltzmann transport with three-phonon scattering and randomly sampled four-phonon processes, after a fit of force constants to given forces (28 atoms, 225 three-phonon q-points): 4.4 min on 16 vCPUs (AMD EPYC).", "Together these used 8.1 vCPU-hours."]}}